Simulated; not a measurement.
{"formula": "CoSi64", "space_group": "R-3m", "property": "magnetic ground state among collinear orders", "method": {"name": "r²SCAN", "program": "dft", "known_error": "On insulators without a U in our tests, it told rightly whether a magnet has a net moment or is an antiferromagnet in 124 of 135, missed measured ordered moments by 0.4 μB on average, and gave an order to 9 of 22 that really have none. Its competing phases and elements may have used any of our builds. Put on one zero, their energies agreed within 0.13 meV per atom in nine of ten, but about one magnetic run in fifty ended in another state."}, "notes": ["The moments are spins alone, and a site's is that within a sphere whose radius is about 0.4 of its atom's shortest bond.", "r²SCAN puts the magnetic metals Cr, Fe and Co too low in energy beside many of their compounds, so one that has been made can seem unstable, most of all where that element is among its competing phases.", "In an intermetallic compound, boride, carbide or silicide of a transition metal, the gap in r²SCAN can be too wide as well as too narrow."], "caution": "Some of these results are doubtful; see the notes after them.", "structure": {"cell": {"a": 15.419, "c": 18.889}, "sites": [["Co", "3a", 0, 0, 0], ["Si", "6c", 0, 0, 0.1865], ["Si", "6c", 0, 0, 0.3117], ["Si", "18h", 0.0832, 0.9168, 0.3538], ["Si", "18h", 0.0831, 0.9169, 0.4788], ["Si", "18h", 0.0839, 0.9161, 0.8538], ["Si", "18h", 0.0857, 0.9143, 0.9786], ["Si", "18h", 0.1672, 0.8328, 0.0228], ["Si", "18h", 0.1666, 0.8334, 0.1474], ["Si", "36i", 0.0003, 0.2504, 0.8118], ["Si", "36i", 0.0002, 0.2501, 0.687]], "relaxed_in": "r²SCAN", "starting_structure": "a calculated one from the Open Quantum Materials Database"}, "values": {"magnetic_order": "ferromagnetic", "kind_of_order_is_decided_in_this_method": false, "net_moment_μB_per_formula_unit": 1.0, "magnetisation_T": 0.009, "site_moments_μB": {"Co": 1.06}, "list_of_orders": [{"order": "spins opposed in 1/3 of the Co–Co pairs at 10.90 Å", "energy_meV_per_magnetic_atom": -1.2}, {"order": "spins opposed in 2/3 of the Co–Co pairs at 10.90 Å", "energy_meV_per_magnetic_atom": -1.1}, {"order": "parallel spins", "energy_meV_per_magnetic_atom": 0}, {"order": "spins opposed in all of the Co–Co pairs at 10.90 Å", "energy_meV_per_magnetic_atom": 0.1}]}, "ground_state": {"method": "r²SCAN", "program": "dft", "energy_above_hull_meV_per_atom": 44}, "notes_on_the_results": {"notes": ["By their coarse meshes of k-points, the list's energies can be several meV off.", "The magnetic order is undecided, since the lowest states are too close to rank with confidence. One of them has opposed spins and no net moment, and the values are for another. The spins lie 10.9 Å or more apart and hardly couple, so they would be paramagnetic at all but the lowest temperatures.", "No state is clearly lower than this one, of those found from five collinear starts. The list's distances and energies, per Co, are from rougher runs with fewer k-points, on the structure relaxed from parallel spins. With the full k-points, and relaxed only where that promised a gain, the best other state lies 0.5 meV per Co lower. That is so slight that parallel spins are shown by convention. The gap depends on the order: in r²SCAN and on the same k-points, another state, with opposed spins and no net moment, has a gap that is 0.06 eV wider. The list leaves out the state without moments, which lies at +404.", "Holding a net 5 μB per Co in place of 1 costs 1.9 eV with no atom moved, so that wasn't relaxed."]}}